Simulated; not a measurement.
{"property": "XPS core-level shifts at a defect", "host": "SiGe, ordered as zinc blende (the real alloy is random)", "formula": "SiGe", "space_group": "F-43m", "defect": "Se on a site of Si", "symbol": "Se_Si(+2)", "charge": 2, "series": ["Core-level shifts of Se in SiGe, ordered as zinc blende (the real alloy is random)", "Core-level shifts of the host's atoms around a guest on a site of Si in SiGe, ordered as zinc blende (the real alloy is random)"], "method": "Every value is calculated by DFT, and not measured, in the plane-wave PAW program VASP 6.6.1. The cell has 216 sites, on a lattice from r²SCAN in our DFT code, with one mean-value k-point, a cutoff of 410 eV, a finer grid for the density than usual and the PAW files Ge_GW, Se_GW and Si_GW. The Ge that gets a hole has Ge_d_GW instead, whose d shell is in the valence, both with the hole and without, but not in the relaxation or the table of atoms. The start is the lowest state of this charge in an earlier search of many sites, shapes and spins, in r²SCAN and HSE06. Its relaxation is in the meta-GGA r²SCAN, as a closed shell. That state's bonds, charges and core levels are used to choose at most three atoms, within 5.5 Å of the defect. On that structure, r²SCAN, the screened hybrid HSE06 and the GGA PBEsol give each one's binding energy as the difference of two total energies (ΔSCF), without and with a whole core hole. Its electron leaves the cell, the valence electrons relax, and the atoms and the other core electrons are held. The hole has no spin, and there is no spin–orbit coupling. Such an energy holds a constant of the PAW file, so only its shift is given, from a reference in the same supercell. Our own code aligns each cell with the perfect one by its far atoms' core levels, and takes out the potential of a charged defect's images, as Kumagai and Oba's point charges (Phys. Rev. B 89, 195205) in the crystal's calculated static permittivity. Bader charges are from critic2, with the smooth valence density summed in the whole density's basins, so they can differ from all-electron ones. The warm-ups start from neutral atoms' density, which in a charged cell draws a harmless warning from VASP's mixer (BRMIX).", "definitions": "A positive shift is to a higher binding energy. It's that between two peaks of one sample, with one Fermi level, in the limit of few defects. A defect that moves the Fermi level also moves all the peaks together, which isn't counted. A charged defect's own potential is counted, with no screening by free carriers or by a nearby defect of the other sign. The initial-state part is from the Kohn–Sham core level in the ground state, and the screening part is the rest, which is negative where the electrons screen the hole better than at the reference. The final state is the one that an SCF with a closed shell reached, and there are no satellites, widths or intensities. Few atoms lie beside a dilute defect, so a shift doesn't show that its peak could be seen. A small v is a vacancy.", "lab_check": "This method missed its lab check, whose mark was a mean miss of 25%. On 36 shifts of a host's atom with one or two known bonds changed, r²SCAN's mean miss was 0.63 eV, or 56% of the measured shifts' mean size (59% in HSE06 and 52% in PBEsol). Of the 34 that were measured at 0.3 eV or more, it gave 33 the right sign and 1 almost no shift, but it gave the smaller shift of Si–H in silicon the wrong sign. All are lines of O, C, Si, Ge or As, so no metal's line was checked, and none was measured at a lone defect in a bulk crystal. They are of the same bond at a surface, at an interface or in a film, where its strain, screening and charge differ. Our shift was too large in 13 of the 14 where our defect was charged (mostly O–H), and too small in 15 of the 22 where it was neutral. On 6 shifts between two forms of a guest, mostly in heavily doped or implanted samples, r²SCAN's mean miss was 2.55 eV (89%), with every sign right. Most of that miss is from two shifts in SiO₂ between forms of opposite charge, which it made about 2.5 times too large.", "known_error": "In our tests in r²SCAN, a cell about twice as large moved 35 shifts at 16 charged defects by a mean 0.02 eV (1.5% of their mean size) and at most 0.08, and 12 shifts at 6 neutral ones by a mean 0.04 eV (6%) and at most 0.15, at a deep defect in silicon. A cutoff of 600 eV with harder PAW files for the light elements moved 20 shifts by a mean 0.01 eV (0.7%). Like atoms' core levels in the perfect cells differ by up to 0.04 eV, and mostly by under 0.01, so a shift of under 0.1 eV means little. Searching 47 defects again, with three times the random moves, found a state that was over 0.1 eV lower at 5 of their 154 stable charges (3%), all in oxides.", "notes": ["With one k-point, atoms that should be alike beside a deep defect in silicon can differ in their places and shifts, and the most shifted of them is the one given. This host's narrow gap probably gives it the same error.", "In our tests on a few gas molecules, the frozen core of this PAW file for Si made Si 2p shifts about 10% larger than all-electron ΔSCF's in PySCF with bonds to F or Cl, and about 20% with bonds to O."], "lines": [{"line": "Se 3d", "atom": "Se1", "which": "the defect's own Se", "neighbours_in_r²SCAN": "4 Ge at 2.58 to 2.59 Å", "against": "the line of Se_Si(0) in the same crystal", "note": "With the hole the lowest empty level lies only 0.13 eV in r²SCAN above the highest filled one, at this k-point. So some charge may have fallen towards that hole, or another final state may lie close by, and this shift is less sure. With the hole in the reference the far atoms feel only part of the charge that they do of a hole in the perfect crystal (70% in HSE06). So some charge may have fallen towards that hole, or another final state may lie close by, and this shift is less sure.", "shift_eV": {"r²SCAN": 1.24, "HSE06": 1.29}, "no_value": {"PBEsol": "With the core hole, a level was partly filled."}, "agreement_between_methods": "The two methods agree on the sign. They span 0.05 eV, or 4% of their mean size.", "parts_in_r²SCAN_eV": {"initial_state": 1.22, "screening": 0.02}, "alignment_and_images_included_in_r²SCAN_eV": 0.37, "reference_sites_in_r²SCAN": [{"neighbours": "4 Ge at 2.58 to 2.62 Å"}]}, {"line": "Ge 2p", "atom": "Ge3", "which": "the Ge whose bonds the defect changes most, or one of several such, which is on or near a site of its own, 2.6 Å from the nearest part of the defect", "neighbours_in_r²SCAN": "3 Si at 2.40 Å and 1 Se at 2.59 Å", "against": "the line of Ge in the perfect crystal", "note": "With the hole the lowest empty level lies only 0.07 eV in r²SCAN above the highest filled one, at this k-point, and the far atoms feel only part of the charge that they do of a hole in the perfect crystal (67% in r²SCAN). So some charge may have fallen towards that hole, or another final state may lie close by, and this shift is less sure.", "shift_eV": {"r²SCAN": 1.12, "HSE06": 1.25}, "no_value": {"PBEsol": "With the core hole, the far atoms feel about half of the usual charge or less, by a rough test of ours. So unless a filled defect level is only polarised, the valence band may have given the defect much of an electron, leaving a hole spread over the cell, whose energy this cell can't give."}, "agreement_between_methods": "The two methods agree on the sign. They span 0.13 eV, or 11% of their mean size.", "parts_in_r²SCAN_eV": {"initial_state": 1.18, "screening": -0.06}, "alignment_and_images_included_in_r²SCAN_eV": 0.37, "reference_sites_in_r²SCAN": [{"neighbours": "4 Si at 2.40 Å", "Bader_charge_e": -0.35}]}, {"line": "Si 2p", "atom": "Si16", "which": "of the Si at and around the defect, the one with the largest initial-state shift, which is on or near a site of its own, 4.0 Å from the nearest part of the defect", "neighbours_in_r²SCAN": "4 Ge at 2.39 to 2.41 Å", "against": "the line of Si in the perfect crystal", "shift_eV": {"r²SCAN": 0.55, "HSE06": 0.56, "PBEsol": 0.52}, "agreement_between_methods": "The three methods agree on the sign. They span 0.04 eV, or 7% of their mean size.", "parts_in_r²SCAN_eV": {"initial_state": 0.55, "screening": 0.0}, "alignment_and_images_included_in_r²SCAN_eV": 0.36, "reference_sites_in_r²SCAN": [{"neighbours": "4 Ge at 2.40 Å", "Bader_charge_e": 0.35}]}], "structure_in_r²SCAN": {"shape": "One Se lies on a 4-fold site of Si, with 4 Ge at 2.58 to 2.59 Å.", "largest_force_eV_per_Å": 0.03, "triplet_above_the_closed_shell_at_this_structure_and_k_point_eV": 0.59, "references": {"Se_Si(0)": "One Se lies on a 4-fold site of Si, with 4 Ge at 2.58 to 2.62 Å."}, "primitive_cell_Å": ["2.7734 -2.7734 0.0000", "-2.7734 0.0000 -2.7734", "2.7734 2.7734 0.0000"], "supercell_matrix": [[3, 6, 3], [3, 0, 3], [3, 0, -3]], "nearest_image_Å": 16.6}, "run_times": ["r²SCAN relaxation in VASP, with core levels and a triplet's single point, 2 runs (216 atoms): 1,868 to 2,083 s each on 16 vCPUs (AMD EPYC).", "r²SCAN relaxation of the perfect cell in VASP, with core levels (216 atoms): 697 s on 16 vCPUs (AMD EPYC).", "r²SCAN single point in VASP, and its Bader charges in critic2, 3 runs (216 atoms): 717 to 933 s each on 16 vCPUs (AMD EPYC).", "r²SCAN single points without a core hole and with each, in VASP, from a semilocal warm-up, 5 runs (216 atoms): 925 to 1,687 s each on 16 vCPUs (AMD EPYC, Intel Xeon).", "HSE06 single point without a core hole, in VASP, from a semilocal warm-up, 5 runs (216 atoms): 1,631 to 2,546 s each on 16 vCPUs (AMD EPYC, Intel Xeon).", "HSE06 single point with a core hole, in VASP, from a semilocal warm-up, 6 runs (216 atoms): 1,538 to 2,635 s each on 16 vCPUs (AMD EPYC, Intel Xeon).", "PBEsol single points without a core hole and with each, in VASP, from a semilocal warm-up, 5 runs (216 atoms): 280 to 1,231 s each on 16 vCPUs (AMD EPYC, Intel Xeon).", "PBEsol single point without a core hole, in VASP, from a semilocal warm-up (216 atoms): 227 s on 16 vCPUs (Intel Xeon)."]}